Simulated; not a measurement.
{"formula": "CrRh2Te4", "space_group": "C2/m", "property": "surface energy and work function", "of": {"face": "(2 0 -1)", "termination": "Te, with Rh at 0.35 Å beneath it as cut"}, "method": {"name": "r²SCAN on a slab", "program": "dft", "known_error": "In our r²SCAN tests on four faces of Fe and Ni, work functions were 0.25 to 1.0 eV too low, and Fe's mean surface energy matched measurement; other magnets' are untested."}, "notes": ["The slab was started in the crystal's magnetic order, and no other was tried at the face.", "The surface stress is rough: in our test on one face of a metal, it went from 0.8 to 1.9 N/m with the mesh and the thickness.", "The moments are sizes, for each element's outermost atoms, however deep those lie. Each is within a sphere whose radius is about 0.4 of its atom's shortest bond, so a change in that bond at the face changes the value by that alone.", "The cut breaks 7.3 Rh–Te (2.73 Å) bonds per nm², for the two new faces together.", "The slab is bare and stoichiometric. A learned potential (PET-OMat) chose its cut and starting positions, from which r²SCAN relaxed it. A reconstruction may have been missed, and no other thickness was tried.", "The values leave out spin–orbit coupling.", "The remaining notes are on the crystal's structure and ground state.", "A non-collinear magnetic order, of which none was calculated, may be lower.", "r²SCAN can give a metal moments that are too large, or that the real one lacks, and can choose the wrong order."], "caution": "Some of these results are doubtful; see the notes after them.", "values": {"surface_energy_J_per_m2": 0.34, "work_function_eV": 4.68, "tensile_surface_stress_averaged_over_directions_N_per_m": 0.9, "outer_atoms_move_out_from_slab_middle_A": {"Te": -0.02}, "moment_within_spheres_of_topmost_atoms_μB": {"Cr": 3.44}, "their_moment_within_spheres_in_the_crystal_μB": {"Cr": 3.55}}, "structure": {"cell": {"a": 13.431, "b": 4.037, "c": 7.032, "beta": 120.96}, "sites": [["Cr", "2a", 0, 0, 0], ["Rh", "4i", 0.2529, 0, 0.2632], ["Te", "4i", 0.1334, 0, 0.4688], ["Te", "4i", 0.3666, 0, 0.0343]], "relaxed_in": "r²SCAN", "starting_structure": "a calculated one from the Materials Project", "slab": {"atoms": 14, "thickness_A": 11.9, "surface_cell": {"a": 4.04, "b": 7.07, "gamma": 106.6}}}, "ground_state": {"method": "r²SCAN", "program": "dft", "energy_above_hull_meV_per_atom": 12, "magnetic_order": "antiferromagnetic"}, "notes_on_the_results": {"notes": ["The atoms of so soft a crystal can stay where the learned potential left them, with forces under the limit, so the outer atoms' moves are unsure."]}, "run_times": {"this_property": ["The learned potential PET-OMat, first guess at the structure, which DFT may not use (14 atoms): 7 s on 4 vCPUs (Intel Xeon).", "The learned potential PET-OMat, screening and relaxations of candidate slabs, 3 runs (at most 96 atoms): from 36 s (1 face) to 4.2 min (16 faces) on 16 vCPUs, summing to 5.5 min.", "r²SCAN relaxation in a fixed cell, 5 runs (spin-polarised, cell with vacuum): from 48 s (28 atoms, 27 k-points, 5 steps) to 2.6 min (14 atoms, 81 k-points, 5 steps) on 16 vCPUs, summing to 7.6 min.", "r²SCAN single point, 9 runs (spin-polarised): from 60 s (28 atoms, 70 k-points, cell with vacuum) to 2.6 min (28 atoms, 336 k-points) on 16 vCPUs (AMD EPYC), summing to 17 min.", "Together these used 7.9 vCPU-hours.", "These runs were for 5 cuts of its faces together."]}}